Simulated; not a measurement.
{"formula": "FeAs4", "space_group": "C2/m", "property": "lattice thermal conductivity", "of": {"temperature_K": 300}, "method": {"name": "the phonons' Boltzmann equation with three-phonon, four-phonon and isotope scattering, and wave-like tunnelling between branches, on forces from r²SCAN", "program": "The DFT code, phono3py 4.13 and FourPhonon 1.3, with our own scripts for the force constants", "known_error": "In our test of r²SCAN near 300 K on 44 crystals that are bonded in three dimensions, it lay typically 13% above single crystals' measured values and 50% above polycrystals', and one in ten was off by a factor of 2."}, "notes": ["The conductivity is a mean over directions, for the perfect lattice as it is at 0 K, whether or not that survives to this temperature.", "The force constants were fitted to the forces in 218 randomly displaced supercells, without the long-range forces of Born charges, for which the crystal's gap in r²SCAN is too narrow.", "The strongest bonds set the cubic forces' share, which says little of a loosely held atom.", "The carriers' medians are weighted by the heat that each mode carries, and that of the free path needn't be the product of the other two. These medians follow whichever modes still carry the heat, so more scattering can raise them.", "Branches are counted from the lowest at each wavevector.", "The phonons' mesh has 3,094 wavevectors, and a listed mode's share of the heat is that of all its equivalent wavevectors together. The modes nearest Γ also stand for the longer waves that the mesh misses, so their shares, and those of the lowest frequencies, depend on the mesh.", "The grains' walls are taken to scatter every phonon. The values by axis within one grain include tunnelling.", "An element's sites are numbered in the order in which the structure lists them.", "Wavevectors q are in the reciprocal axes of the conventional cell.", "The remaining notes are on the crystal's structure and ground state.", "r²SCAN puts the magnetic metals Cr, Fe and Co too low in energy beside many of their compounds, so one that has been made can seem unstable, most of all where that element is among its competing phases."], "caution": "The crystal's structure or ground state is in some doubt; see the notes after the results.", "values": {"conductivity_W_per_m_K": 25, "conductivity_by_axis_W_per_m_K": {"a": 26, "b": 29, "c": 21}, "isotopically_pure_conductivity_W_per_m_K": 25, "conductivity_in_100_nm_grains_W_per_m_K": 14, "conductivity_by_axis_within_one_100_nm_grain_W_per_m_K": {"a": 14, "b": 16, "c": 11}, "frequency_below_which_heat_is_carried_in_100_nm_grains_cm-1": {"50%": 113, "90%": 221}, "percent_of_heat_by_the_lowest_three_branches_in_100_nm_grains": 61, "lattice_thermal_diffusivity_mm2_per_s": 12, "isochoric_heat_capacity_MJ_per_m3_K": 2.1, "heat_carriers": {"median_free_path_nm": 68, "median_speed_km_per_s": 2.8, "median_lifetime_ps": 24, "percent_of_heat_capacity_that_carries_half_the_heat": 3.0}, "frequency_below_which_heat_is_carried_cm-1": {"50%": 88, "90%": 185}, "percent_of_heat_by_frequency_cm-1": {"0 to 25": 8, "25 to 50": 16, "50 to 75": 16, "75 to 100": 19, "100 to 125": 13, "125 to 150": 9, "150 to 175": 7, "175 to 200": 4, "200 to 225": 3, "225 to 250": 3, "over 250": 3}, "percent_of_heat_by_branch": {"1": 28, "2": 22, "3": 24, "4": 7, "5": 6, "6": 3, "7 to 15": 10}, "modes_that_carry_the_most_heat": [{"branch": 1, "at": "q = (1/7, 0, 0)", "equivalent_wavevectors": 2, "frequency_cm-1": 16, "speed_km_per_s": 3.2, "lifetime_ps": 840, "percent_of_heat": 1.7}, {"branch": 1, "at": "q = (0, 1/17, 0)", "equivalent_wavevectors": 2, "frequency_cm-1": 17, "speed_km_per_s": 3.2, "lifetime_ps": 600, "percent_of_heat": 1.4}, {"branch": 3, "at": "q = (1/7, 1/17, 0)", "equivalent_wavevectors": 4, "frequency_cm-1": 40, "speed_km_per_s": 5.6, "lifetime_ps": 110, "percent_of_heat": 1.3}, {"branch": 1, "at": "q = (1/7, 1/17, −1/13)", "equivalent_wavevectors": 4, "frequency_cm-1": 24, "speed_km_per_s": 3.1, "lifetime_ps": 330, "percent_of_heat": 1.1}, {"branch": 1, "at": "q = (0, 1/17, 1/13)", "equivalent_wavevectors": 4, "frequency_cm-1": 23, "speed_km_per_s": 3.0, "lifetime_ps": 330, "percent_of_heat": 1.1}, {"branch": 3, "at": "q = (0, 1/17, 0)", "equivalent_wavevectors": 2, "frequency_cm-1": 28, "speed_km_per_s": 5.4, "lifetime_ps": 160, "percent_of_heat": 1.1}, {"branch": 3, "at": "q = (0, 0, 1/13)", "equivalent_wavevectors": 2, "frequency_cm-1": 31, "speed_km_per_s": 5.7, "lifetime_ps": 130, "percent_of_heat": 0.9}, {"branch": 3, "at": "q = (1/7, 0, −1/13)", "equivalent_wavevectors": 2, "frequency_cm-1": 36, "speed_km_per_s": 5.9, "lifetime_ps": 110, "percent_of_heat": 0.9}], "heat_capacity_weighted_anharmonic_linewidth_percent_of_frequency": 0.31, "cubic_forces_at_classical_thermal_displacements_percent_of_harmonic": 13, "four_phonon_percent_of_heat_carrying_phonons_scattering": 5, "tunnelling_percent_of_conductivity": 0}, "structure": {"cell": {"a": 10.292, "b": 3.753, "c": 4.955, "beta": 108.92}, "sites": [["Fe", "2a", 0, 0, 0], ["As", "4i", 0.2209, 0, 0.323], ["As", "4i", 0.4419, 0, 0.2364]], "relaxed_in": "r²SCAN", "starting_structure": "a calculated one, made by putting other elements into a structure from the Materials Project or the Crystallography Open Database and relaxing it with the learned potential PET-OMat"}, "ground_state": {"method": "r²SCAN", "program": "dft", "energy_above_hull_meV_per_atom": 12, "magnetic_order": "none"}, "notes_on_the_results": {"notes": ["The conductivity would be 6% higher without four-phonon scattering, and 3% lower in the relaxation-time approximation.", "Our own correction for the longest sound waves, which phono3py's mesh samples poorly, gives 7% of the conductivity.", "By the fitted force constants, the lowest optical mode at Γ is 122 cm⁻¹, moving the atoms mostly along b, with 88% of its kinetic energy on As (58% on As1 and 30% on As2) and 12% on Fe; and the lowest mode of the waves that double the cell, at q = (1, 0, 1/2), is 78 cm⁻¹, moving the atoms mostly along b, with 88% of its kinetic energy on As (73% on As1 and 15% on As2) and 12% on Fe. A mode can be low because its atoms are heavy, so these shares needn't show which atom is held most loosely.", "A separate calculation of its harmonic spectrum, by frozen waves, found no imaginary mode at its own wavevectors.", "The remaining notes are on the crystal's structure and ground state.", "In r²SCAN, a gap as narrow as this crystal's is often half the real one, or less."]}, "run_times": {"this_property": ["Drawing of randomly displaced supercells: 1 s on 4 vCPUs (AMD EPYC).", "r²SCAN single point, 193 runs: from 18 s (25 atoms, 35 k-points) to 5.4 min (30 atoms, 36 k-points) on 4 vCPUs, summing to 3.7 h.", "r²SCAN single point, 29 runs: from 8 s to 33 s (both of those: 20 atoms, 48 k-points) on 16 vCPUs, summing to 7.7 min.", "phono3py and FourPhonon, phonon Boltzmann transport with three-phonon scattering and randomly sampled four-phonon processes, after a fit of force constants to given forces (5 atoms, 3,094 three-phonon q-points): 8.4 min on 16 vCPUs (AMD EPYC).", "Together these used 19 vCPU-hours."]}}